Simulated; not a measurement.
{"formula": "Al2Te3", "space_group": "P2_1/c", "property": "refractive index and optical absorption", "method": {"name": "r²SCAN+rVV10 by independent particles, moved to HSE06's gap, without excitons, local fields, phonons or spin–orbit coupling", "program": "dft", "known_error": "In our tests on 54 crystals with direct gaps over 1.2 eV, it missed the refractive index measured below the gap by 3% on average, while Abbe numbers were about a quarter too high, and absorption near the edge was often only half the measured."}, "notes": ["Local fields would lower the index and the absorption most for light polarised perpendicular to its layers. In our tests on four layered semiconductors, that index less the one within the layers was 0.2 to 0.6 too high, so a large birefringence may be half the real one, and a small one many times too small or of the wrong sign. If p, d or f levels of Te form a band edge, spin–orbit coupling mixes them, which can brighten a weak or forbidden transition, though not one that parity forbids, and can shrink the spread between polarisations.", "The onsets share the error of HSE06's gap. In our tests on 150 semiconductors to which it gave 1 to 4 eV, HSE06 missed the measured gap by 0.3 eV on average, and was up to about 1 eV too narrow in ionic ones.", "The remaining notes are on the crystal's structure and ground state.", "The gap in r²SCAN+rVV10 is typically 20 to 30% too narrow, by our tests.", "With spin–orbit coupling a gap in r²SCAN+rVV10 is usually too narrow, so it needn't be nearer the real one than the gap without."], "caution": "Some of these results are doubtful; see the notes after them.", "values": {"refractive_index_at_long_wavelengths": 2.6, "electronic_permittivity": 6.78, "refractive_index_at_589_nm": 2.84, "refractive_index_at_589_nm_by_polarisation": {"at 5° from c": 2.76, "along b": 2.83, "nearly perpendicular to the bc plane": 2.92}, "birefringence_at_long_wavelengths": 0.077, "birefringence_at_589_nm": 0.161, "abbe_number": null, "onset_of_direct_absorption_at_1_per_μm_eV": 2.78, "onset_above_band_gap_eV": 0.33, "onset_of_direct_absorption_at_10_per_μm_eV": 3.04, "direct_absorption_at_589_nm_per_μm": 0, "efficiency_of_an_ideal_solar_cell_0.5_μm_thick_by_direct_absorption_percent": 7.3}, "structure": {"cell": {"a": 7.205, "b": 12.895, "c": 14.312, "beta": 89.93}, "sites": [["Al", "4e", 0.0695, 0.0698, 0.316], ["Al", "4e", 0.0811, 0.7487, 0.8108], ["Al", "4e", 0.4206, 0.0907, 0.6959], ["Al", "4e", 0.4299, 0.0926, 0.1762], ["Te", "4e", 0.0737, 0.076, 0.129], ["Te", "4e", 0.0805, 0.7415, 0.1329], ["Te", "4e", 0.0942, 0.0926, 0.6061], ["Te", "4e", 0.4101, 0.7419, 0.8973], ["Te", "4e", 0.4162, 0.0784, 0.874], ["Te", "4e", 0.4257, 0.0854, 0.363]], "relaxed_in": "r²SCAN+rVV10", "starting_structure": "a calculated one from the Materials Project"}, "ground_state": {"method": "r²SCAN+rVV10", "program": "dft", "energy_above_hull_meV_per_atom": 0, "magnetic_order": "none"}, "notes_on_the_results": {"notes": ["Every transition is moved up by 0.36 eV, which makes the least direct gap 2.54 eV, as in HSE06. The band gap in HSE06 is 2.45 eV, and without phonons nothing is absorbed between the two.", "The transition across r²SCAN+rVV10's least direct gap, at Γ, is forbidden or nearly so: its Kane energy 2|p|²/m is under 0.01 eV. The first transition at that point whose mean Kane energy is 1 eV or more lies 0.24 eV higher.", "Some polarisation reaches 1 per μm at 2.75 eV, and at 2.94 eV all of them do, a spread of 0.19 eV. The first polarisation lies at 11° from a and the last at 8° from c, 87° apart.", "Up to 10 eV, the mean ε₂, smoothed by 0.1 eV, has a peak of 14 at 5.2 eV.", "The mean index rises by 0.2430 from 656 to 486 nm, for an Abbe number of 7.6, which doesn't count, since the crystal absorbs at or near those wavelengths.", "Sunlight (AM1.5G) offers 6.8 mA/cm² above the band gap of 2.45 eV, of which a film 500 nm thick on a mirror, with no reflection at its front, absorbs 3.7 by direct transitions. With only the radiative loss of a perfect absorber with that gap, a film's efficiency would be 7.3%.", "Spin–orbit coupling, which is left out, narrows the least direct gap by 0.15 eV, and may move the onsets by as much.", "The remaining notes are on the crystal's structure and ground state.", "The ground state's band edges weren't searched for again with spin–orbit coupling, so its gap with that may be too wide."]}, "run_times": {"this_property": ["HSE06 single point with band energies (40 atoms, 4 k-points, bands at 8 k-points): 91 s on 32 vCPUs (AMD EPYC).", "r²SCAN+rVV10 single point with independent-particle optics, 2 runs (40 atoms, 16 k-points): 66 s (1 k-point for the optics, 78 empty bands) and 34 min (227 empty bands, k·p interpolation between the k-points) on 16 vCPUs (AMD EPYC).", "Together these used 10 vCPU-hours."]}}